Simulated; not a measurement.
{"series": "Core levels after adsorption of SiH(NMe2)3 on bare silicides and aluminides", "what_changes": "the compound", "about": "These values are gathered from the members' own records, and the series may have further members that aren't given here. A pair of members is compared in the methods that have both. The methods disagree on it if two put it in opposite orders, each by more than any stated margin, and it's otherwise too close to tell if one is within that margin. Signs are counted likewise. A percentage is null where the mean size is within the margin. Agreement between methods doesn't show that they're right.", "quantities": [{"quantity": "Si 2p3/2 binding energy from the Fermi level, in eV", "methods_and_checks": ["Plane-wave PAW DFT in VASP 6.6.1, as the difference of total energies with and without a core hole, corrected on a surface for the hole's periodic images. Each functional takes the same structure, which r²SCAN+rVV10 in our DFT code relaxed, mostly from a learned potential's proposal. Each element's binding energies are tied to one measured line, so the functionals' agreement on their size shows little, and it's their changes between members that test them. The runs have a frozen core, and on our test molecules r²SCAN's 2p shifts of Al, Si, P and S were on average 6 to 7% larger than all-electron PySCF's, by up to 0.6 eV, and some metals' were off by as large a share or more. A small shift whose initial- and final-state parts nearly cancel can be off by a larger one. A member with unlike atoms of an element gives the sort that its note names. Unless the quantity names an element, that atom can be of another element from one member to the next, as the one that binds comes first. Outside metals each face has its own zero, its vacuum level, so a change of binding energy between faces includes that of their potentials, and spectra wouldn't show it as it stands. Members can differ in their site and coverage, and their own records have the known errors."], "members": [{"member": "bare C54-TiSi₂(001)", "note": "2p3/2 of Si in SiH(NMe2)3, bonded to H and 3 N; its own record has a doubt; its sort is unchecked against measurements. With a hole in every cell the work function is under 2 eV, so the species probably draws too many electrons.", "r²SCAN": 102.03, "RPBE": 101.94, "PBEsol": 101.82}, {"member": "bare CoSi₂(111), ending in a Si–Co–Si trilayer", "note": "2p3/2 of Si in SiH(NMe2)3, bonded to H and 3 N; its own record has a doubt; its sort is unchecked against measurements. With a hole in every cell the work function is under 2 eV, so the species probably draws too many electrons.", "r²SCAN": 102.41, "RPBE": 102.35, "PBEsol": 102.27}, {"member": "bare NiSi(010), in the setting Pnma, whose b is the shortest axis", "note": "2p3/2 of Si in SiH(NMe2)3, bonded to 3 N and H, and to Ni of the surface; its sort is unchecked against measurements", "r²SCAN": 101.5, "RPBE": 101.45, "PBEsol": 101.41}, {"member": "bare NiAl(110)", "note": "2p3/2 of Si in SiH(NMe2)3, bonded to H and 3 N; its own record has a doubt; its sort is unchecked against measurements. With a hole in every cell the work function is under 2 eV, so the species probably draws too many electrons.", "r²SCAN": 102.22, "RPBE": 102.15, "PBEsol": 102.05}, {"member": "bare RuAl(110)", "note": "2p3/2 of Si in SiH(NMe2)3, bonded to H and 3 N; its own record has a doubt; its sort is unchecked against measurements. With a hole in every cell the work function is under 2 eV, so the species probably draws too many electrons.", "r²SCAN": 101.93, "RPBE": 101.89, "PBEsol": 101.79}], "agreement": {"margin": 0.1, "all methods": {"on_each_member's_sign": {"agree": 5, "disagree": 0}, "on_each_pair's_order": {"agree": 9, "disagree": 0, "too_close_to_tell": 1}}, "RPBE against r²SCAN": {"on_each_member's_sign": {"agree": 5, "disagree": 0}, "on_each_pair's_order": {"agree": 9, "disagree": 0, "too_close_to_tell": 1}, "mean_difference": -0.062, "mean_absolute_difference_as_percent_of_the_mean_size": 0.1, "mean_absolute_difference_in_changes_between_members_as_percent_of_their_mean_size": 5.7}, "PBEsol against r²SCAN": {"on_each_member's_sign": {"agree": 5, "disagree": 0}, "on_each_pair's_order": {"agree": 9, "disagree": 0, "too_close_to_tell": 1}, "mean_difference": -0.15, "mean_absolute_difference_as_percent_of_the_mean_size": 0.1, "mean_absolute_difference_in_changes_between_members_as_percent_of_their_mean_size": 12.8}}}, {"quantity": "shift from free SiH(NMe2)3's Si bonded to H and 3 N, in eV", "methods_and_checks": ["Plane-wave PAW DFT in VASP 6.6.1, as the difference of total energies with and without a core hole, corrected on a surface for the hole's periodic images. Each functional takes the same structure, which r²SCAN+rVV10 in our DFT code relaxed, mostly from a learned potential's proposal. Each element's binding energies are tied to one measured line, so the functionals' agreement on their size shows little, and it's their changes between members that test them. The runs have a frozen core, and on our test molecules r²SCAN's 2p shifts of Al, Si, P and S were on average 6 to 7% larger than all-electron PySCF's, by up to 0.6 eV, and some metals' were off by as large a share or more. A small shift whose initial- and final-state parts nearly cancel can be off by a larger one. A member with unlike atoms of an element gives the sort that its note names. Unless the quantity names an element, that atom can be of another element from one member to the next, as the one that binds comes first. Outside metals each face has its own zero, its vacuum level, so a change of binding energy between faces includes that of their potentials, and spectra wouldn't show it as it stands. Members can differ in their site and coverage, and their own records have the known errors."], "members": [{"member": "bare C54-TiSi₂(001)", "note": "2p3/2 of Si in SiH(NMe2)3, bonded to H and 3 N; counted from free SiH(NMe2)3's Si bonded to H and 3 N; its own record has a doubt; its sort is unchecked against measurements. With a hole in every cell the work function is under 2 eV, so the species probably draws too many electrons.", "r²SCAN": -0.37, "RPBE": -0.46, "PBEsol": -0.42}, {"member": "bare CoSi₂(111), ending in a Si–Co–Si trilayer", "note": "2p3/2 of Si in SiH(NMe2)3, bonded to H and 3 N; counted from free SiH(NMe2)3's Si bonded to H and 3 N; its own record has a doubt; its sort is unchecked against measurements. With a hole in every cell the work function is under 2 eV, so the species probably draws too many electrons.", "r²SCAN": 1.54, "RPBE": 1.34, "PBEsol": 1.38}, {"member": "bare NiSi(010), in the setting Pnma, whose b is the shortest axis", "note": "2p3/2 of Si in SiH(NMe2)3, bonded to 3 N and H, and to Ni of the surface; counted from free SiH(NMe2)3's Si bonded to H and 3 N; its sort is unchecked against measurements", "r²SCAN": 0.06, "RPBE": -0.08, "PBEsol": 0.05}, {"member": "bare NiAl(110)", "note": "2p3/2 of Si in SiH(NMe2)3, bonded to H and 3 N; counted from free SiH(NMe2)3's Si bonded to H and 3 N; its own record has a doubt; its sort is unchecked against measurements. With a hole in every cell the work function is under 2 eV, so the species probably draws too many electrons.", "r²SCAN": 0.89, "RPBE": 0.7, "PBEsol": 0.78}, {"member": "bare RuAl(110)", "note": "2p3/2 of Si in SiH(NMe2)3, bonded to H and 3 N; counted from free SiH(NMe2)3's Si bonded to H and 3 N; its own record has a doubt; its sort is unchecked against measurements. With a hole in every cell the work function is under 2 eV, so the species probably draws too many electrons.", "r²SCAN": 0.52, "RPBE": 0.4, "PBEsol": 0.51}], "agreement": {"margin": 0.1, "all methods": {"on_each_member's_sign": {"agree": 4, "disagree": 0, "too_close_to_tell": 1}, "on_each_pair's_order": {"agree": 10, "disagree": 0}}, "RPBE against r²SCAN": {"on_each_member's_sign": {"agree": 4, "disagree": 0, "too_close_to_tell": 1}, "on_each_pair's_order": {"agree": 10, "disagree": 0}, "mean_difference": -0.148, "mean_absolute_difference_as_percent_of_the_mean_size": 21.9, "mean_absolute_difference_in_changes_between_members_as_percent_of_their_mean_size": 6.2}, "PBEsol against r²SCAN": {"on_each_member's_sign": {"agree": 4, "disagree": 0, "too_close_to_tell": 1}, "on_each_pair's_order": {"agree": 10, "disagree": 0}, "mean_difference": -0.068, "mean_absolute_difference_as_percent_of_the_mean_size": 10.1, "mean_absolute_difference_in_changes_between_members_as_percent_of_their_mean_size": 8.6}}}, {"quantity": "N 1s binding energy from the Fermi level, in eV", "methods_and_checks": ["Plane-wave PAW DFT in VASP 6.6.1, as the difference of total energies with and without a core hole, corrected on a surface for the hole's periodic images. Each functional takes the same structure, which r²SCAN+rVV10 in our DFT code relaxed, mostly from a learned potential's proposal. Each element's binding energies are tied to one measured line, so the functionals' agreement on their size shows little, and it's their changes between members that test them. The runs have a frozen core, and on our test molecules r²SCAN's 2p shifts of Al, Si, P and S were on average 6 to 7% larger than all-electron PySCF's, by up to 0.6 eV, and some metals' were off by as large a share or more. A small shift whose initial- and final-state parts nearly cancel can be off by a larger one. A member with unlike atoms of an element gives the sort that its note names. Unless the quantity names an element, that atom can be of another element from one member to the next, as the one that binds comes first. Outside metals each face has its own zero, its vacuum level, so a change of binding energy between faces includes that of their potentials, and spectra wouldn't show it as it stands. Members can differ in their site and coverage, and their own records have the known errors."], "members": [{"member": "bare C54-TiSi₂(001)", "note": "1s of N in SiH(NMe2)3, bonded to 2 C and Si; its own record has a doubt; its sort is unchecked against measurements. With a hole in every cell the work function is under 2 eV, so the species probably draws too many electrons.", "r²SCAN": 399.43, "RPBE": 399.41, "PBEsol": 399.48}, {"member": "bare CoSi₂(111), ending in a Si–Co–Si trilayer", "note": "1s of N in SiH(NMe2)3, bonded to 2 C and Si, and to Si of the surface; its own record has a doubt; its sort is unchecked against measurements. With a hole in every cell the work function is under 2 eV, so the species probably draws too many electrons.", "r²SCAN": 400.16, "RPBE": 400.17, "PBEsol": 400.27}, {"member": "bare NiSi(010), in the setting Pnma, whose b is the shortest axis", "note": "1s of N in SiH(NMe2)3, bonded to 2 C and Si, and to Si of the surface; its sort is unchecked against measurements", "r²SCAN": 399.81, "RPBE": 399.79, "PBEsol": 399.91}, {"member": "bare NiAl(110)", "note": "1s of N in SiH(NMe2)3, bonded to 2 C and Si, and to Al of the surface; its own record has a doubt; its sort is unchecked against measurements. With a hole in every cell the work function is under 2 eV, so the species probably draws too many electrons.", "r²SCAN": 399.9, "RPBE": 399.89, "PBEsol": 399.97}, {"member": "bare RuAl(110)", "note": "1s of N in SiH(NMe2)3, bonded to 2 C and Si, and to Ru of the surface; its own record has a doubt; its sort is unchecked against measurements. With a hole in every cell the work function is under 2 eV, so the species probably draws too many electrons.", "r²SCAN": 399.7, "RPBE": 399.72, "PBEsol": 399.82}], "agreement": {"margin": 0.1, "all methods": {"on_each_member's_sign": {"agree": 5, "disagree": 0}, "on_each_pair's_order": {"agree": 8, "disagree": 0, "too_close_to_tell": 2}}, "RPBE against r²SCAN": {"on_each_member's_sign": {"agree": 5, "disagree": 0}, "on_each_pair's_order": {"agree": 8, "disagree": 0, "too_close_to_tell": 2}, "mean_difference": -0.004, "mean_absolute_difference_as_percent_of_the_mean_size": 0.0, "mean_absolute_difference_in_changes_between_members_as_percent_of_their_mean_size": 6.6}, "PBEsol against r²SCAN": {"on_each_member's_sign": {"agree": 5, "disagree": 0}, "on_each_pair's_order": {"agree": 8, "disagree": 0, "too_close_to_tell": 2}, "mean_difference": 0.09, "mean_absolute_difference_as_percent_of_the_mean_size": 0.0, "mean_absolute_difference_in_changes_between_members_as_percent_of_their_mean_size": 10.8}}}, {"quantity": "shift from free SiH(NMe2)3's N bonded to 2 C and Si, in eV", "methods_and_checks": ["Plane-wave PAW DFT in VASP 6.6.1, as the difference of total energies with and without a core hole, corrected on a surface for the hole's periodic images. Each functional takes the same structure, which r²SCAN+rVV10 in our DFT code relaxed, mostly from a learned potential's proposal. Each element's binding energies are tied to one measured line, so the functionals' agreement on their size shows little, and it's their changes between members that test them. The runs have a frozen core, and on our test molecules r²SCAN's 2p shifts of Al, Si, P and S were on average 6 to 7% larger than all-electron PySCF's, by up to 0.6 eV, and some metals' were off by as large a share or more. A small shift whose initial- and final-state parts nearly cancel can be off by a larger one. A member with unlike atoms of an element gives the sort that its note names. Unless the quantity names an element, that atom can be of another element from one member to the next, as the one that binds comes first. Outside metals each face has its own zero, its vacuum level, so a change of binding energy between faces includes that of their potentials, and spectra wouldn't show it as it stands. Members can differ in their site and coverage, and their own records have the known errors."], "members": [{"member": "bare C54-TiSi₂(001)", "note": "1s of N in SiH(NMe2)3, bonded to 2 C and Si; counted from free SiH(NMe2)3's N bonded to 2 C and Si; its own record has a doubt; its sort is unchecked against measurements. With a hole in every cell the work function is under 2 eV, so the species probably draws too many electrons.", "r²SCAN": -0.56, "RPBE": -0.62, "PBEsol": -0.59}, {"member": "bare CoSi₂(111), ending in a Si–Co–Si trilayer", "note": "1s of N in SiH(NMe2)3, bonded to 2 C and Si, and to Si of the surface; counted from free SiH(NMe2)3's N bonded to 2 C and Si; its own record has a doubt; its sort is unchecked against measurements. With a hole in every cell the work function is under 2 eV, so the species probably draws too many electrons.", "r²SCAN": 1.71, "RPBE": 1.53, "PBEsol": 1.56}, {"member": "bare NiSi(010), in the setting Pnma, whose b is the shortest axis", "note": "1s of N in SiH(NMe2)3, bonded to 2 C and Si, and to Si of the surface; counted from free SiH(NMe2)3's N bonded to 2 C and Si; its sort is unchecked against measurements", "r²SCAN": 0.77, "RPBE": 0.62, "PBEsol": 0.72}, {"member": "bare NiAl(110)", "note": "1s of N in SiH(NMe2)3, bonded to 2 C and Si, and to Al of the surface; counted from free SiH(NMe2)3's N bonded to 2 C and Si; its own record has a doubt; its sort is unchecked against measurements. With a hole in every cell the work function is under 2 eV, so the species probably draws too many electrons.", "r²SCAN": 0.97, "RPBE": 0.8, "PBEsol": 0.87}, {"member": "bare RuAl(110)", "note": "1s of N in SiH(NMe2)3, bonded to 2 C and Si, and to Ru of the surface; counted from free SiH(NMe2)3's N bonded to 2 C and Si; its own record has a doubt; its sort is unchecked against measurements. With a hole in every cell the work function is under 2 eV, so the species probably draws too many electrons.", "r²SCAN": 0.7, "RPBE": 0.61, "PBEsol": 0.72}], "agreement": {"margin": 0.1, "all methods": {"on_each_member's_sign": {"agree": 5, "disagree": 0}, "on_each_pair's_order": {"agree": 9, "disagree": 0, "too_close_to_tell": 1}}, "RPBE against r²SCAN": {"on_each_member's_sign": {"agree": 5, "disagree": 0}, "on_each_pair's_order": {"agree": 9, "disagree": 0, "too_close_to_tell": 1}, "mean_difference": -0.13, "mean_absolute_difference_as_percent_of_the_mean_size": 13.8, "mean_absolute_difference_in_changes_between_members_as_percent_of_their_mean_size": 6.7}, "PBEsol against r²SCAN": {"on_each_member's_sign": {"agree": 5, "disagree": 0}, "on_each_pair's_order": {"agree": 9, "disagree": 0, "too_close_to_tell": 1}, "mean_difference": -0.062, "mean_absolute_difference_as_percent_of_the_mean_size": 7.4, "mean_absolute_difference_in_changes_between_members_as_percent_of_their_mean_size": 8.5}}}, {"quantity": "C 1s binding energy from the Fermi level, in eV", "methods_and_checks": ["Plane-wave PAW DFT in VASP 6.6.1, as the difference of total energies with and without a core hole, corrected on a surface for the hole's periodic images. Each functional takes the same structure, which r²SCAN+rVV10 in our DFT code relaxed, mostly from a learned potential's proposal. Each element's binding energies are tied to one measured line, so the functionals' agreement on their size shows little, and it's their changes between members that test them. The runs have a frozen core, and on our test molecules r²SCAN's 2p shifts of Al, Si, P and S were on average 6 to 7% larger than all-electron PySCF's, by up to 0.6 eV, and some metals' were off by as large a share or more. A small shift whose initial- and final-state parts nearly cancel can be off by a larger one. A member with unlike atoms of an element gives the sort that its note names. Unless the quantity names an element, that atom can be of another element from one member to the next, as the one that binds comes first. Outside metals each face has its own zero, its vacuum level, so a change of binding energy between faces includes that of their potentials, and spectra wouldn't show it as it stands. Members can differ in their site and coverage, and their own records have the known errors."], "members": [{"member": "bare C54-TiSi₂(001)", "note": "1s of C in SiH(NMe2)3, bonded to 3 H and N; the mean of 5 at 286.48 and 1 at 286.34 in r²SCAN; its own record has a doubt; its sort is unchecked against measurements. With a hole in every cell the work function is under 2 eV, so the species probably draws too many electrons.", "r²SCAN": 286.45, "RPBE": 286.39, "PBEsol": 286.32}, {"member": "bare CoSi₂(111), ending in a Si–Co–Si trilayer", "note": "1s of C in SiH(NMe2)3, bonded to 3 H and N; its own record has a doubt; its sort is unchecked against measurements. With a hole in every cell the work function is under 2 eV, so the species probably draws too many electrons.", "r²SCAN": 286.11, "RPBE": 286.1, "PBEsol": 286.05}, {"member": "bare NiSi(010), in the setting Pnma, whose b is the shortest axis", "note": "1s of C in SiH(NMe2)3, bonded to 3 H and N; its own record has a doubt; its sort is unchecked against measurements. With a hole in every cell the work function is under 2 eV, so the species probably draws too many electrons.", "r²SCAN": 286.69, "RPBE": 286.57, "PBEsol": 286.57}, {"member": "bare NiAl(110)", "note": "1s of C in SiH(NMe2)3, bonded to 3 H and N; its own record has a doubt; its sort is unchecked against measurements. With a hole in every cell the work function is under 2 eV, so the species probably draws too many electrons.", "r²SCAN": 286.26, "RPBE": 286.21, "PBEsol": 286.15}, {"member": "bare RuAl(110)", "note": "1s of C in SiH(NMe2)3, bonded to 3 H and N; its own record has a doubt; its sort is unchecked against measurements. With a hole in every cell the work function is under 2 eV, so the species probably draws too many electrons.", "r²SCAN": 286.03, "RPBE": 285.99, "PBEsol": 285.94}], "agreement": {"margin": 0.1, "all methods": {"on_each_member's_sign": {"agree": 5, "disagree": 0}, "on_each_pair's_order": {"agree": 8, "disagree": 0, "too_close_to_tell": 2}}, "RPBE against r²SCAN": {"on_each_member's_sign": {"agree": 5, "disagree": 0}, "on_each_pair's_order": {"agree": 9, "disagree": 0, "too_close_to_tell": 1}, "mean_difference": -0.056, "mean_absolute_difference_as_percent_of_the_mean_size": 0.0, "mean_absolute_difference_in_changes_between_members_as_percent_of_their_mean_size": 14.5}, "PBEsol against r²SCAN": {"on_each_member's_sign": {"agree": 5, "disagree": 0}, "on_each_pair's_order": {"agree": 8, "disagree": 0, "too_close_to_tell": 2}, "mean_difference": -0.102, "mean_absolute_difference_as_percent_of_the_mean_size": 0.0, "mean_absolute_difference_in_changes_between_members_as_percent_of_their_mean_size": 10.2}}}, {"quantity": "shift from free SiH(NMe2)3's C bonded to 3 H and N, in eV", "methods_and_checks": ["Plane-wave PAW DFT in VASP 6.6.1, as the difference of total energies with and without a core hole, corrected on a surface for the hole's periodic images. Each functional takes the same structure, which r²SCAN+rVV10 in our DFT code relaxed, mostly from a learned potential's proposal. Each element's binding energies are tied to one measured line, so the functionals' agreement on their size shows little, and it's their changes between members that test them. The runs have a frozen core, and on our test molecules r²SCAN's 2p shifts of Al, Si, P and S were on average 6 to 7% larger than all-electron PySCF's, by up to 0.6 eV, and some metals' were off by as large a share or more. A small shift whose initial- and final-state parts nearly cancel can be off by a larger one. A member with unlike atoms of an element gives the sort that its note names. Unless the quantity names an element, that atom can be of another element from one member to the next, as the one that binds comes first. Outside metals each face has its own zero, its vacuum level, so a change of binding energy between faces includes that of their potentials, and spectra wouldn't show it as it stands. Members can differ in their site and coverage, and their own records have the known errors."], "members": [{"member": "bare C54-TiSi₂(001)", "note": "1s of C in SiH(NMe2)3, bonded to 3 H and N; the mean of 5 at -0.90 and 1 at -1.00 in r²SCAN; counted from free SiH(NMe2)3's C bonded to 3 H and N; its own record has a doubt; its sort is unchecked against measurements. With a hole in every cell the work function is under 2 eV, so the species probably draws too many electrons.", "r²SCAN": -0.92, "RPBE": -1.0, "PBEsol": -0.95}, {"member": "bare CoSi₂(111), ending in a Si–Co–Si trilayer", "note": "1s of C in SiH(NMe2)3, bonded to 3 H and N; counted from free SiH(NMe2)3's C bonded to 3 H and N; its own record has a doubt; its sort is unchecked against measurements. With a hole in every cell the work function is under 2 eV, so the species probably draws too many electrons.", "r²SCAN": 0.27, "RPBE": 0.1, "PBEsol": 0.14}, {"member": "bare NiSi(010), in the setting Pnma, whose b is the shortest axis", "note": "1s of C in SiH(NMe2)3, bonded to 3 H and N; counted from free SiH(NMe2)3's C bonded to 3 H and N; its own record has a doubt; its sort is unchecked against measurements. With a hole in every cell the work function is under 2 eV, so the species probably draws too many electrons.", "r²SCAN": 0.28, "RPBE": 0.06, "PBEsol": 0.19}, {"member": "bare NiAl(110)", "note": "1s of C in SiH(NMe2)3, bonded to 3 H and N; counted from free SiH(NMe2)3's C bonded to 3 H and N; its own record has a doubt; its sort is unchecked against measurements. With a hole in every cell the work function is under 2 eV, so the species probably draws too many electrons.", "r²SCAN": -0.04, "RPBE": -0.22, "PBEsol": -0.15}, {"member": "bare RuAl(110)", "note": "1s of C in SiH(NMe2)3, bonded to 3 H and N; counted from free SiH(NMe2)3's C bonded to 3 H and N (the one at 291.19 eV in r²SCAN, 1.45 Å from its heavy neighbour); its own record has a doubt; its sort is unchecked against measurements. With a hole in every cell the work function is under 2 eV, so the species probably draws too many electrons. Of its like atoms that share a line, only the one with the hole gives the shift. They differ in the gas, so a step to another member can include a change of atom.", "r²SCAN": -0.41, "RPBE": -0.54, "PBEsol": -0.44}], "agreement": {"margin": 0.1, "all methods": {"on_each_member's_sign": {"agree": 2, "disagree": 0, "too_close_to_tell": 3}, "on_each_pair's_order": {"agree": 9, "disagree": 0, "too_close_to_tell": 1}}, "RPBE against r²SCAN": {"on_each_member's_sign": {"agree": 2, "disagree": 0, "too_close_to_tell": 3}, "on_each_pair's_order": {"agree": 9, "disagree": 0, "too_close_to_tell": 1}, "mean_difference": -0.156, "mean_absolute_difference_as_percent_of_the_mean_size": 40.6, "mean_absolute_difference_in_changes_between_members_as_percent_of_their_mean_size": 10.7}, "PBEsol against r²SCAN": {"on_each_member's_sign": {"agree": 4, "disagree": 0, "too_close_to_tell": 1}, "on_each_pair's_order": {"agree": 9, "disagree": 0, "too_close_to_tell": 1}, "mean_difference": -0.078, "mean_absolute_difference_as_percent_of_the_mean_size": 20.3, "mean_absolute_difference_in_changes_between_members_as_percent_of_their_mean_size": 9.1}}}, {"quantity": "shift from the substrate's own line, of a surface atom that the species has changed, in eV", "methods_and_checks": ["Plane-wave PAW DFT in VASP 6.6.1, as the difference of total energies with and without a core hole, corrected on a surface for the hole's periodic images. Each functional takes the same structure, which r²SCAN+rVV10 in our DFT code relaxed, mostly from a learned potential's proposal. Each element's binding energies are tied to one measured line, so the functionals' agreement on their size shows little, and it's their changes between members that test them. The runs have a frozen core, and on our test molecules r²SCAN's 2p shifts of Al, Si, P and S were on average 6 to 7% larger than all-electron PySCF's, by up to 0.6 eV, and some metals' were off by as large a share or more. A small shift whose initial- and final-state parts nearly cancel can be off by a larger one. A member with unlike atoms of an element gives the sort that its note names. Unless the quantity names an element, that atom can be of another element from one member to the next, as the one that binds comes first. Outside metals each face has its own zero, its vacuum level, so a change of binding energy between faces includes that of their potentials, and spectra wouldn't show it as it stands. Members can differ in their site and coverage, and their own records have the known errors."], "members": [{"member": "bare C54-TiSi₂(001)", "note": "2p3/2 of surface Ti bonded to H and 8 Si; its sort is unchecked against measurements", "r²SCAN": 0.47, "RPBE": 0.43, "PBEsol": 0.43}, {"member": "bare CoSi₂(111), ending in a Si–Co–Si trilayer", "note": "2p3/2 of surface Si bonded to 3 Co and 2 Si, and to N of the species; its sort is unchecked against measurements", "r²SCAN": 0.0, "RPBE": -0.01, "PBEsol": 0.01}, {"member": "bare NiSi(010), in the setting Pnma, whose b is the shortest axis", "note": "2p3/2 of surface Ni bonded to H and 4 Si, and to Si of the species; its sort is unchecked against measurements", "r²SCAN": 0.07, "RPBE": 0.06, "PBEsol": 0.05}, {"member": "bare NiAl(110)", "note": "2p3/2 of surface Al bonded to 6 Ni and 2 Al, and to N of the species; its sort is unchecked against measurements", "r²SCAN": 0.25, "RPBE": 0.26, "PBEsol": 0.27}, {"member": "bare RuAl(110)", "note": "3d5/2 of surface Ru bonded to 6 Al and 4 Ru, and to N of the species; its sort is unchecked against measurements", "r²SCAN": 0.16, "RPBE": 0.14, "PBEsol": 0.16}], "agreement": {"margin": 0.1, "all methods": {"on_each_member's_sign": {"agree": 3, "disagree": 0, "too_close_to_tell": 2}, "on_each_pair's_order": {"agree": 7, "disagree": 0, "too_close_to_tell": 3}}, "RPBE against r²SCAN": {"on_each_member's_sign": {"agree": 3, "disagree": 0, "too_close_to_tell": 2}, "on_each_pair's_order": {"agree": 7, "disagree": 0, "too_close_to_tell": 3}, "mean_difference": -0.014, "mean_absolute_difference_as_percent_of_the_mean_size": 9.5, "mean_absolute_difference_in_changes_between_members_as_percent_of_their_mean_size": 9.8}, "PBEsol against r²SCAN": {"on_each_member's_sign": {"agree": 3, "disagree": 0, "too_close_to_tell": 2}, "on_each_pair's_order": {"agree": 7, "disagree": 0, "too_close_to_tell": 3}, "mean_difference": -0.006, "mean_absolute_difference_as_percent_of_the_mean_size": 9.5, "mean_absolute_difference_in_changes_between_members_as_percent_of_their_mean_size": 13.4}}}]}